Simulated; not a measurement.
{"formula": "Nd2O3", "space_group": "Ia-3", "property": "electric field gradients and quadrupole couplings", "method": {"name": "r²SCAN", "program": "our DFT code", "known_error": "In our tests on 74 crystals, 83 quadrupole couplings of various elements lay typically 10% from the measured ones, and within 25% four times in five, though small ones can be far off."}, "notes": ["The gradients are for atoms at rest. Vzz is the tensor's principal value of largest size. A coupling is the size of eQVzz/h, for the isotope's tabulated quadrupole moment Q (Stone, IAEA, INDC(NDS)-0833, 2021). A site's number counts its element's sites in the structure's order.", "Any hyperfine field from the 4f moments of Nd is left out.", "The remaining notes are on the crystal's structure and ground state.", "Nd is calculated as trivalent, with its 4f electrons held in the core, so their moment and levels are left out. Its PAW file is pslibrary's, regenerated with an added f projector that was set by agreement with VASP.", "The gap in r²SCAN is usually too narrow, but the 4f levels that are left out, above all Pr's and Tb's, can really lie inside a wide gap, and make the real one narrower still."], "values": {"sites": {"Nd1": {"Vzz_1e21_V_per_m2": null}, "Nd2": {"Vzz_1e21_V_per_m2": null}, "O": {"Vzz_1e21_V_per_m2": 1.25, "asymmetry": 0.8, "Vzz_axis": "at 27° to its shortest bond (to Nd)", "isotope": "17O", "quadrupole_coupling_size_MHz": 0.771, "highest_NQR_line_MHz": 0.211}}}, "structure": {"cell": {"a": 11.14}, "sites": [["Nd", "8a", 0, 0, 0], ["Nd", "24d", 0.2807, 0, 0.25], ["O", "48e", 0.1004, 0.1406, 0.6286]], "relaxed_in": "r²SCAN", "starting_structure": "a calculated one from the Materials Project"}, "ground_state": {"method": "r²SCAN", "program": "our DFT code", "energy_above_hull_meV_per_atom": 0, "magnetic_order_without_4f_moments": "none"}, "notes_on_the_results": {"notes": ["In 10²¹ V/m², Vzz comes out as +23.8 (asymmetry 0.00) at Nd1 and −11.4 (asymmetry 0.34) at Nd2. That isn't given as a value, since the 4f electrons are frozen as a round shell, which leaves out their own gradient.", "By Löwdin's projections, O's p orbital along the axis of Vzz holds 1.65 electrons, and the two across it 1.68 each on average. These counts move charge from anions to cations, so they compare only between sites with like neighbours, and to about 0.03 electron. In our tests an imbalance of under 0.2 electron followed the gradient poorly."]}, "run_times": {"this_property": ["Our DFT code, r²SCAN single point with electric field gradients (40 atoms, 4×4×4 k-mesh): 10 s on 16 vCPUs (AMD EPYC).", "Our DFT code, r²SCAN single point (40 atoms, 4×4×4 k-mesh): 15 s on 16 vCPUs (AMD EPYC).", "Together these used 6.7 vCPU-minutes."]}}